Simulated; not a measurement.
{"formula": "Zr4SnS8", "space_group": "R-3m", "property": "relaxed structure and formation energy", "method": {"name": "r²SCAN", "program": "dft", "known_error": "On compounds other than oxides and halides in our tests, it missed measured formation enthalpies by 0.06 eV per atom and volumes by 1.6% on average. Its competing phases and elements may have used any of our builds. Put on one zero, their energies agreed within 0.13 meV per atom in nine of ten, but about one magnetic run in fifty ended in another state."}, "notes": ["A learned potential took the relaxation's first steps, and DFT finished it. No distortion of lower symmetry was looked for, except any that an order of spins or orbitals brings, so the crystal may be unstable against one.", "The values with spin–orbit coupling rest on a further run, with no atom moved. All the others leave it out.", "The hull is built from a list of measured and predicted phases of these elements, in the same method. Most of those were relaxed by a learned potential and then loosely by DFT, which in a few left the potential's cell as it was.", "In our tests the cohesive energies of 22 transition metals missed by 0.4 eV per atom on average, and a compound carries its elements' errors in proportion.", "The states at the Fermi level are averaged over about 0.1 eV.", "A label such as Zr1 counts that element's sites, in the structure's order.", "Our list of phases has no other structure of this formula, so none was compared."], "structure": {"cell": {"a": 7.28, "c": 20.547}, "sites": [["Zr", "3a", 0, 0, 0], ["Zr", "9e", 0.5, 0, 0], ["Sn", "3b", 0, 0, 0.5], ["S", "6c", 0, 0, 0.2621], ["S", "18h", 0.1669, 0.8331, 0.0744]], "relaxed_in": "r²SCAN", "before_relaxation": {"source": "a calculated one from the Alexandria database", "space_group": "R-3m", "cell": {"a": 7.278, "c": 20.817}, "sites": [["Zr", "3a", 0, 0, 0], ["Zr", "9e", 0.5, 0, 0], ["Sn", "3b", 0, 0, 0.5], ["S", "6c", 0, 0, 0.2621], ["S", "18h", 0.1664, 0.8336, 0.0744]]}}, "values": {"formation_energy_eV_per_atom": -1.59, "energy_above_hull_meV_per_atom": 65, "cohesive_energy_eV_per_atom": 5.41, "band_gap_eV": 0.0, "states_at_fermi_level_per_eV_per_atom": 0.4, "unenhanced_sommerfeld_coefficient_mJ_per_K2_per_mol_of_atoms": 0.94, "density_g_per_cm3": 3.91, "volume_Å3_per_atom": 24.18, "magnetic_order": "none", "formation_energy_with_spin_orbit_eV_per_atom": -1.588, "band_gap_with_spin_orbit_eV": 0.0, "states_at_fermi_level_with_spin_orbit_per_eV_per_atom": 0.4, "dimensions_of_bonding": 3, "is_polar": false, "nearest_neighbours_Å": {"Zr–S": 2.56, "Sn–S": 2.83}, "neighbours": {"Zr1": "6 S at 2.60 Å [ZrS₆ octahedron]", "Zr2": "6 S (2 at 2.56 and 4 at 2.60 Å) [ZrS₆ octahedron]", "Sn": "6 S at 2.83 Å [SnS₆ octahedron, angles 80 to 100°]", "S1": "3 Zr at 2.56 Å", "S2": "3 Zr at 2.60 Å and 1 Sn at 2.83 Å"}, "shortest_distances_of_other_pairs_Å": {"Zr–Zr": 3.64}, "lowest_mixture_of_other_formulas": [{"formula": "ZrS2", "space_group": "P-3m1", "share_of_atoms": 0.923, "formation_energy_eV_per_atom": -1.793, "structure_is_from": "the Materials Project"}, {"formula": "Sn", "share_of_atoms": 0.077}], "energy_above_that_mixture_meV_per_atom": 65}, "notes_on_the_results": {"notes": ["Through its 6 S, Zr1 shares edges with 6 Zr, and corners with 6 Sn. Through its 6 S, Zr2 shares edges with 6 Zr and 2 Sn. Through its 6 S, Sn shares edges with 6 Zr, and corners with 6 Zr.", "The formation energy is relative to ω-Zr (lower in r²SCAN than its usual form), grey Sn and orthorhombic S₈.", "The relaxed crystal is itself among the listed phases, one from Alexandria.", "No lower state came from starting with parallel or opposed spins."]}, "run_times": {"relaxation_and_ground_state": ["The learned potential PET-MAD, first guess at the structure, which DFT may not use (13 atoms): 12 s on 4 vCPUs (Intel Xeon).", "r²SCAN single point, 7 runs: from 6 s (13 atoms, 128 k-points, light settings) to 49 s (26 atoms, 50 k-points, spin-polarised, light settings) on 4 vCPUs, summing to 2.0 min.", "r²SCAN single point, 3 runs (spin-polarised, light settings): from 13 s (13 atoms, 100 k-points) to 25 s (26 atoms, 64 k-points) on 16 vCPUs, summing to 60 s.", "r²SCAN relaxation (13 atoms, 5×5×5 k-mesh, 5 steps): 5 s on 16 vCPUs (AMD EPYC 9R45).", "r²SCAN single point with band energies (13 atoms, 196 k-points, bands at 101 k-points): 33 s on 4 vCPUs (Intel Xeon Platinum 8488C).", "r²SCAN single point with density of states (13 atoms, 4×4×4 k-mesh, 8×8×8 k-mesh for the density of states): 23 s on 4 vCPUs (Intel Xeon Platinum 8375C).", "r²SCAN+SOC single point with density of states (13 atoms, 4×4×4 k-mesh, 8×8×8 k-mesh for the density of states): 84 s on 4 vCPUs (Intel Xeon Platinum 8488C).", "Together these used 36 vCPU-minutes."]}}